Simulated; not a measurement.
{"material": "amorphous SiO₂/largely crystalline HfO₂ with an oxide layer of 75% Gd and 25% In", "family": "dipole layers between amorphous silica and largely crystalline hafnia", "design": {"dopant": "Gd", "codopant": "In", "share": 25}, "added_cations_1e14_per_cm2": {"Gd": 5.44, "In": 1.81}, "method": "Learned potentials made this structure. NEP89 quenched the two films, and PET-MAD relaxed them, and then, with every mass set to 25 u, melted the middle of the stack at 5000 K, held it at 3200 K for 4.5 ps, cooled it to 1400 K in 9 ps and then to 100 K, and relaxed it. r²SCAN in VASP at 420 eV (PAW, Γ point, dipole correction) then relaxed it for up to 12 steps, towards 0.12 eV/Å. Atoms tagged 0 stayed where the potentials put them, and those tagged 2 moved as one body. A threshold shift is the vacuum step of a blank, which is the same stack with a layer of HfO₂, less this stack's. The learned potential is poor for open 4f shells, so it melted Y in place of Gd, and only the DFT relaxation tells the two apart. There Gd is trivalent, with its 4f electrons held in the core, so their levels are left out of the gap. Our DFT code has no PAW file of Eu, Gd or Yb with 4f in the core, so VASP calculated these cells. The undoped ones are our DFT code's.", "check_against_measurements": "This method missed its check: for six elements, differences between mean shifts were 0.32 V off, where 0.25 was allowed and predicting no change gives 0.44. That supports a large change's direction, and not its size. The other quantities are unchecked. Measured with Gd alone, in other stacks: about −0.35 V from a cap of unknown dose, though +0.11 V without the gate's silicon overlayer (Caraveo-Frescas et al., Applied Physics Letters, 2012). No measured shift was compared for In.", "limits": "There is no silicon channel, gate metal or fixed charge, and the layer was put at the interface by hand. The potentials have no explicit long-range electrostatics. PET-MAD's energies favour large dipoles more than r²SCAN's do, so it probably exaggerates differences between layers. The slab's free faces can set its gap. The melt's height is fixed by an assumed volume for each oxide, which the added thickness mostly repeats.", "note": "This is one small glass. Its step scatters from glass to glass by 0.6 to 1.2 V, depending on the layer, so only the mean of many is a prediction. A state's shares are of its weight inside VASP's PAW spheres, and another division would give other shares.", "zero_of_the_shifts": "The blank only adds HfO₂ to HfO₂, which should shift nothing, yet its vacuum step lies 0.26 ± 0.05 V from that of the stack with no layer, for an unknown cause. So the zero of these shifts is unsure by about that much, and those from the blank were mostly more negative than the measured ones.", "threshold_shift_of_all_cells_V": {"mean": -0.324, "standard_error": 0.075, "cells": 127, "mean_from_the_stack_with_no_layer": -0.064}, "r2SCAN": {"vacuum_step_hafnia_less_silica_eV": -1.672, "slab_gap_eV": 3.665, "highest_filled_state_shares": {"O": 0.96, "Si": 0.01, "Hf": 0.0, "In": 0.0, "Gd": 0.03}, "lowest_empty_state_shares": {"O": 0.18, "Si": 0.0, "Hf": 0.79, "In": 0.02, "Gd": 0.01}, "threshold_shift_V": 1.218, "largest_force_left_eV_per_angstrom": 0.756, "dopants": {"Gd": {"effective_coordination_number": 5.67, "oxygen_bond_angstrom": 2.31, "share_of_its_oxygens_on_Si": 0.38, "share_of_its_oxygens_on_Hf": 0.59}, "In": {"effective_coordination_number": 4.99, "oxygen_bond_angstrom": 2.166, "share_of_its_oxygens_on_Si": 0.5, "share_of_its_oxygens_on_Hf": 0.4}}, "Si_O_Si_bridges": 42, "oxygens_on_one_Si": 12, "O_O_bonds": 0}, "structure_from_the_learned_potentials": {"cell_angstrom": [10.5, 10.5, 30.0], "elements": "O O Si Si Si O O O Si O O Si O O Si O Si O Si Si O O O O O Si O Si O O O O Si O Si Si O O Si O O O O Si O O O O O O Si O O Si O O O O O O Si O Si O Si Si O O O Si Si O O O O O O O Hf O O Hf O Hf O Hf Hf O Hf O Hf Hf O O Hf O O O Hf O O O O O O Hf O O Hf O O Hf O O Hf O Hf O Hf O Hf Hf Hf O Hf O Hf O O O Hf O O O O O O O O O Hf O O Hf O In O Gd Gd O Gd O Gd O O O O O O O Gd O In Gd", "tags": "11100011100110011011101000011110000000100010011110101111001111101011100022111121112122111221121122212221122111211111211112212211121212112211111211111111111111111111", "positions_angstrom": [[5.242, 9.529, 11.493], [9.292, 9.878, 11.499], [0.837, 5.934, 11.514], [5.177, 0.056, 7.216], [10.236, 8.836, 7.602], [8.065, 0.122, 8.915], [4.17, 3.093, 12.93], [3.247, 0.157, 10.458], [6.174, 1.227, 14.503], [1.141, 4.42, 7.996], [4.697, 5.555, 6.036], [0.507, 2.664, 11.875], [7.302, 1.384, 13.394], [2.021, 5.082, 5.631], [1.091, 3.98, 6.429], [2.197, 6.469, 12.334], [4.836, 9.337, 13.051], [6.965, 6.523, 7.179], [8.806, 9.641, 10.011], [4.93, 5.245, 9.776], [1.071, 6.161, 9.893], [5.476, 10.496, 8.779], [8.104, 6.44, 9.633], [4.266, 1.364, 6.817], [8.49, 2.088, 7.186], [3.159, 6.142, 6.161], [2.283, 10.496, 5.846], [4.896, 0.158, 10.337], [9.488, 2.362, 12.354], [0.855, 1.819, 10.492], [5.498, 6.748, 10.033], [9.384, 10.019, 6.806], [2.674, 8.983, 6.359], [4.204, 9.258, 6.937], [2.622, 1.268, 6.829], [8.585, 3.684, 6.843], [8.774, 4.814, 8.023], [2.877, 6.382, 7.749], [2.323, 1.418, 9.946], [6.706, 0.15, 6.61], [2.934, 7.616, 5.478], [1.292, 8.655, 7.191], [9.622, 0.233, 14.154], [8.154, 0.487, 7.337], [1.854, 2.555, 6.251], [7.44, 8.709, 10.223], [3.331, 5.108, 9.76], [4.876, 0.322, 13.864], [5.384, 4.234, 10.961], [9.471, 7.399, 7.409], [4.553, 2.895, 11.355], [7.084, 4.106, 6.252], [7.04, 6.759, 12.067], [8.935, 1.615, 13.722], [5.428, 1.559, 10.993], [3.34, 6.48, 14.73], [10.009, 3.853, 5.996], [5.543, 4.683, 8.399], [3.346, 8.746, 13.267], [10.139, 6.791, 12.11], [6.997, 7.206, 10.509], [6.204, 5.784, 14.479], [2.484, 7.363, 13.671], [2.164, 1.002, 8.389], [6.838, 7.055, 13.632], [2.068, 5.464, 8.812], [1.488, 2.012, 12.963], [3.248, 2.686, 10.383], [5.531, 2.63, 15.128], [8.352, 6.4, 8.042], [6.032, 5.204, 6.926], [10.206, 9.215, 9.183], [9.476, 3.328, 22.878], [1.97, 10.189, 22.259], [7.586, 2.937, 18.463], [7.967, 0.014, 18.695], [10.095, 1.758, 21.013], [2.29, 7.016, 18.777], [3.413, 8.589, 22.708], [7.56, 6.88, 19.111], [7.711, 4.417, 20.875], [8.936, 8.475, 18.676], [10.055, 8.672, 24.522], [5.884, 3.781, 21.338], [2.001, 1.594, 24.184], [3.182, 1.552, 22.521], [3.812, 1.793, 19.241], [5.127, 5.684, 21.573], [6.346, 10.097, 17.49], [4.23, 3.371, 22.674], [8.787, 1.41, 22.673], [0.798, 0.06, 20.616], [0.143, 8.719, 20.172], [6.911, 4.745, 23.418], [6.087, 10.368, 21.512], [2.228, 5.232, 17.223], [9.867, 7.022, 22.637], [7.313, 7.736, 24.449], [6.038, 6.609, 23.497], [4.953, 8.724, 17.178], [9.981, 10.164, 22.383], [1.606, 3.544, 22.384], [2.082, 8.64, 24.338], [7.405, 1.632, 21.133], [5.39, 9.388, 19.733], [0.727, 6.915, 24.098], [1.824, 6.804, 22.399], [2.192, 1.753, 20.738], [6.218, 7.451, 20.48], [3.011, 8.304, 20.775], [1.993, 5.02, 24.407], [1.298, 3.582, 16.668], [1.525, 1.463, 16.234], [4.84, 3.708, 19.591], [1.136, 10.354, 17.31], [10.489, 0.6, 18.815], [8.82, 5.232, 22.639], [7.565, 8.483, 17.185], [1.046, 3.513, 20.324], [4.842, 4.834, 16.987], [1.046, 6.885, 20.36], [3.124, 5.165, 22.698], [0.613, 3.377, 24.078], [10.159, 6.722, 18.646], [8.483, 8.532, 23.044], [9.997, 1.412, 24.366], [3.584, 8.611, 18.712], [10.345, 5.156, 20.819], [6.729, 0.438, 15.786], [7.48, 10.326, 23.042], [3.579, 5.187, 18.661], [10.017, 5.203, 24.419], [10.251, 3.293, 18.744], [5.497, 8.38, 22.26], [7.513, 6.833, 22.046], [2.573, 10.499, 18.976], [4.043, 6.756, 23.759], [4.408, 0.013, 22.946], [5.138, 1.358, 17.856], [7.68, 8.991, 20.854], [8.756, 1.696, 19.362], [4.834, 1.488, 20.95], [2.688, 3.566, 15.266], [0.789, 10.262, 23.972], [0.014, 4.996, 16.039], [4.331, 4.652, 14.543], [2.389, 8.87, 17.004], [8.723, 4.975, 18.877], [6.176, 6.766, 16.949], [8.287, 7.23, 14.331], [8.679, 4.904, 14.94], [5.921, 8.394, 13.804], [2.912, 1.666, 14.314], [1.119, 7.88, 14.422], [2.468, 5.073, 20.515], [0.696, 4.289, 11.722], [4.873, 6.787, 18.96], [10.235, 8.926, 17.158], [2.418, 3.174, 18.601], [8.908, 2.804, 14.862], [1.072, 7.053, 16.643], [7.628, 5.054, 16.841], [6.173, 3.229, 17.05], [9.766, 8.697, 13.238]]}, "structure_after_r2SCAN": {"cell_angstrom": [10.5, 10.5, 30.0], "elements": "O O Si Si Si O O O Si O O Si O O Si O Si O Si Si O O O O O Si O Si O O O O Si O Si Si O O Si O O O O Si O O O O O O Si O O Si O O O O O O Si O Si O Si Si O O O Si Si O O O O O O O Hf O O Hf O Hf O Hf Hf O Hf O Hf Hf O O Hf O O O Hf O O O O O O Hf O O Hf O O Hf O O Hf O Hf O Hf O Hf Hf Hf O Hf O Hf O O O Hf O O O O O O O O O Hf O O Hf O In O Gd Gd O Gd O Gd O O O O O O O Gd O In Gd", "tags": "11100011100110011011101000011110000000100010011110101111001111101011100022111121112122111221121122212221122111211111211112212211121212112211111211111111111111111111", "positions_angstrom": [[5.294, 9.424, 11.341], [9.388, 9.73, 11.518], [0.961, 5.77, 11.574], [5.177, 0.056, 7.216], [10.236, 8.836, 7.602], [8.065, 0.122, 8.915], [4.266, 3.09, 12.841], [3.258, 0.13, 10.465], [6.399, 1.041, 14.287], [1.141, 4.42, 7.996], [4.697, 5.555, 6.036], [0.756, 2.577, 11.971], [7.495, 1.302, 13.141], [2.021, 5.082, 5.631], [1.091, 3.98, 6.429], [2.284, 6.581, 12.179], [4.98, 9.222, 12.9], [6.965, 6.523, 7.179], [8.824, 9.643, 10.014], [4.945, 5.25, 9.771], [1.018, 6.055, 9.946], [5.476, 10.496, 8.779], [8.169, 6.444, 9.623], [4.266, 1.364, 6.817], [8.49, 2.088, 7.186], [3.159, 6.142, 6.161], [2.283, 10.496, 5.846], [4.903, 0.126, 10.304], [9.778, 2.574, 12.663], [0.883, 1.783, 10.531], [5.547, 6.735, 10.072], [9.384, 10.019, 6.806], [2.674, 8.983, 6.359], [4.204, 9.258, 6.937], [2.622, 1.268, 6.829], [8.585, 3.684, 6.843], [8.774, 4.814, 8.023], [2.877, 6.382, 7.749], [2.348, 1.391, 9.939], [6.706, 0.15, 6.61], [2.934, 7.616, 5.478], [1.292, 8.655, 7.191], [9.735, 0.262, 14.191], [8.154, 0.487, 7.337], [1.854, 2.555, 6.251], [7.474, 8.703, 10.197], [3.342, 5.148, 9.776], [5.11, 0.19, 13.658], [5.449, 4.206, 10.895], [9.471, 7.399, 7.409], [4.613, 2.874, 11.28], [7.084, 4.106, 6.252], [7.277, 6.688, 11.993], [8.997, 1.611, 13.764], [5.458, 1.507, 10.977], [3.376, 6.417, 14.6], [10.009, 3.853, 5.996], [5.543, 4.683, 8.399], [3.481, 8.725, 13.184], [10.188, 6.232, 12.48], [7.057, 7.194, 10.483], [6.315, 5.689, 14.304], [2.597, 7.375, 13.552], [2.164, 1.002, 8.389], [6.968, 6.952, 13.527], [2.068, 5.464, 8.812], [1.711, 1.722, 12.922], [3.305, 2.661, 10.303], [5.729, 2.381, 14.942], [8.352, 6.4, 8.042], [6.032, 5.204, 6.926], [10.206, 9.215, 9.183], [10.192, 3.237, 22.57], [2.687, 10.098, 21.952], [8.219, 2.816, 18.061], [8.576, -0.002, 18.431], [10.784, 1.692, 20.742], [2.932, 6.943, 18.518], [4.129, 8.498, 22.4], [8.162, 6.782, 18.842], [8.396, 4.294, 20.541], [9.499, 8.421, 18.551], [10.771, 8.581, 24.215], [6.579, 3.658, 21.028], [2.717, 1.503, 23.876], [3.898, 1.461, 22.214], [4.502, 1.73, 18.959], [5.834, 5.594, 21.276], [6.927, 10.03, 17.272], [4.946, 3.28, 22.366], [9.504, 1.318, 22.366], [1.492, -0.009, 20.342], [0.898, 8.632, 19.929], [7.628, 4.654, 23.111], [6.786, 10.26, 21.207], [2.661, 5.074, 17.137], [10.583, 6.931, 22.329], [8.03, 7.644, 24.141], [6.754, 6.518, 23.19], [5.544, 8.663, 16.913], [10.698, 10.073, 22.075], [2.322, 3.453, 22.077], [2.798, 8.549, 24.03], [8.085, 1.562, 20.863], [6.106, 9.284, 19.419], [1.444, 6.824, 23.79], [2.541, 6.713, 22.091], [2.893, 1.666, 20.475], [6.811, 7.324, 20.184], [3.825, 8.222, 20.488], [2.71, 4.928, 24.099], [1.709, 3.436, 16.616], [1.89, 1.361, 16.079], [5.45, 3.622, 19.351], [1.696, 10.217, 17.122], [11.082, 0.507, 18.608], [9.537, 5.141, 22.331], [8.177, 8.445, 17.008], [1.728, 3.405, 20.07], [5.384, 4.688, 16.712], [1.684, 6.764, 20.083], [3.841, 5.074, 22.391], [1.329, 3.286, 23.771], [10.754, 6.661, 18.471], [9.2, 8.441, 22.736], [10.713, 1.321, 24.058], [4.206, 8.53, 18.43], [11.032, 5.043, 20.561], [7.094, 0.187, 15.444], [8.197, 10.234, 22.734], [4.21, 5.068, 18.362], [10.734, 5.112, 24.111], [10.892, 3.189, 18.49], [6.214, 8.289, 21.953], [8.216, 6.748, 21.742], [3.195, 10.4, 18.721], [4.759, 6.664, 23.452], [5.125, -0.078, 22.638], [5.791, 1.252, 17.6], [8.418, 8.888, 20.517], [9.37, 1.654, 19.1], [5.543, 1.38, 20.657], [2.995, 3.475, 15.148], [1.505, 10.171, 23.664], [0.43, 4.79, 15.852], [4.528, 4.608, 14.489], [2.964, 8.773, 16.734], [9.31, 4.873, 18.463], [6.814, 6.718, 16.635], [8.339, 7.185, 14.377], [9.351, 4.89, 14.383], [6.053, 8.281, 13.633], [3.252, 1.557, 14.263], [1.269, 7.949, 14.308], [3.134, 4.979, 20.229], [1.124, 4.148, 11.803], [5.489, 6.68, 18.67], [10.787, 8.842, 17.003], [3.05, 3.026, 18.36], [8.653, 2.747, 14.941], [1.628, 6.928, 16.467], [8.238, 5.058, 16.431], [6.998, 3.178, 16.44], [9.809, 8.703, 13.37]]}, "run_times": ["melt and quench of 2 cells with the learned potential PET-MAD, 64 runs (164 atoms): 2,525 to 8,018 s each on 4 vCPUs (AMD EPYC, Intel Xeon).", "r²SCAN relaxation in VASP, 128 runs (164 atoms): 1,011 to 12,956 s each on 16 vCPUs (AMD EPYC, Intel Xeon).", "HSE06 single point in VASP, 4 runs (164 atoms): 1,352 to 2,880 s each on 16 vCPUs (AMD EPYC)."]}